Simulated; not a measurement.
{"film": "CuAl2", "face": "θ-CuAl₂(101)", "precursor": "[Cu(Me-amd)]2", "co_reactants": ["Al(CH3CH(CH2)CH3)3"], "abbreviations": {"CH3CH(CH2)CH3": "isobutyl, C4H9", "HMe-amd": "N,N'-dimethylacetamidine, C4H10N2", "Me-amd": "N,N'-dimethylacetamidinate, C4H9N2"}, "about": "A calculated cycle of thermal atomic layer deposition (ALD), in growth on one face of the film itself, so it says nothing of nucleation on another material. Its values are calculated, and use a measurement only where they say so. The precursor and the process may never have been tried, and volatility wasn't calculated. * marks an adsorbed species, (g) a gas and (s) a solid. Formulas show which atoms are joined, and no multiple bonds.", "caveat": "In rev-vdW-DF2's tests of this slab with Cl, CO and an adatom, a finer k-mesh than the energies' moved an energy of adsorption by up to 0.03 eV (2.5%), a wider cell (where the site was the same) by 0.01 eV (1.1%), and more held layers by 0.11 eV (10.4%), where the percentages are of those energies' mean size. By rev-vdW-DF2's static energies this ending would take up more Al even at the film's Al-poor limit, so a lone fragment here binds to a face that would probably be partly covered. The film is taken to be this form of the crystal, though it may grow in another, or be amorphous.", "series": ["Thermal ALD on θ-CuAl₂(101) with Al(CH3CH(CH2)CH3)3, in which the metal's precursor changes", "Thermal ALD on θ-CuAl₂(101) from [Cu(Me-amd)]2, in which the co-reactant changes", "Thermal ALD from [Cu(Me-amd)]2 and Al(CH3CH(CH2)CH3)3, in which the film or its face changes"], "conditions": "[Cu(Me-amd)]2 at 10 Pa for 2 s, then Al(CH3CH(CH2)CH3)3 at 100 Pa for 10 s, each followed by 5 s in vacuum. Single Cu(Me-amd) units are in equilibrium with larger molecules, which are taken to land as such units with no barrier.", "method": {"slab": "The slab was cut from the crystal at rev-vdW-DF2's lattice (a = 6.044, c = 4.870 Å), and is 6.3 Å thick, with its lowest 42% of atoms held and Al and Cu outermost. In rev-vdW-DF2 its surface energy is 20% above that of the lowest face that was tried, (001), at chemical potentials midway between those of the film's equilibria with its two neighbouring solids.", "dft": "Plane-wave PAW DFT in our DFT code. Each adsorbed fragment and each step was calculated alone on a slab about 11 to 14 Å wide. Learned potentials proposed poses and paths, and rev-vdW-DF2 gave the structures and the adsorbates' harmonic vibrations. r²SCAN+rVV10, optB88-vdW and RPBE are single points on those. optB88-vdW is close kin to rev-vdW-DF2, so their agreement shows little. RPBE has no dispersion, and can leave a molecule unbound on those structures, which acts as a false barrier to its landing, so its kinetics means little for bulky precursors.", "network": "The steps were listed by rule: the loss of each ligand, the scissions of small fragments, chosen transfers of H and of ligands, and the ways to volatile products. A step outside that list may be faster. A metal complex or silane that any of our cycles doses is taken only in the pose in which it lands, even where a step makes it on the face. Some have a form that is lower by 0.2 to about 2 eV, so such a step can be far too slow. A larger ligand breaks down only by the one or two routes that a rough search with the learned potential PET-MAD found easiest, and takes H in one order. That choice matters: for one Ru precursor, adding other cycles' carbon fragments cut the growth 7 to 600 times, and the precursor's own deposition thousands of times. The co-reactant by itself runs on all this cycle's steps, which depend on the precursor's ligands, so its own deposit, and whether growth counts as self-limited, can differ greatly between cycles on one face.", "rates": "Harmonic transition-state theory, on the adsorbates' own modes less a saddle's lowest, with those under 50 cm⁻¹ raised to that, and ideal gases with their full entropy. There's no tunnelling, and equivalent paths count once. Diffusion and a molecule's landing in its adsorbed state are assumed to have no barrier. An atom joins or leaves a solid, with no barrier, as a bare adatom. On a flat face a lone one usually lies well above the solid, so the last ligand may leave more easily at a real step or island. A metal atom can also do so with one of the face's O, as at a kink, and in a further run with one halogen. Either can give etching, which may or may not be real. Where DFT's layers of a compound film's own elements, or of Al or Zn, gather into islands, atoms also pass straight between those and the solids, which can speed etching as well as growth, though a step's values are a lone adatom's. Other atoms first have to leave theirs.", "simulation": "Our own mean-field rate equations, with 15 sites a nm² and nothing fitted to measurements, ran from the clean face for up to 100 cycles. Residues can go on building up for thousands, so even a growth that isn't marked as still changing may later fall, or stop. By-products never return, one with a metal, Si or B but no C or H leaves no faster than its vapour pressure in that functional allows (where it isn't also a reactant, and the calculated solids and 100 Pa of O2 can make it up; RPBE's is often many powers of ten above the others', and can give false etching), and the face keeps its structure. In a cycle, residues stay on top and block the face, and a solid that their chemical potentials favour is only noted. The precursor was also run by itself, on the steps that all its cycles on this face share, and once more with its metal's carbides, nitrides, oxides and phosphides free to grow and one atomic layer of the film within reach. Any carbon of its own can also become graphite, with no barrier, in a third such run, and in no other. In those three its own O, and its N except on a nitride, are crowded as its other fragments are. No other solid has a surface of its own, so the model can miss the growth of an oxide that ends a real window. The cycles ended sooner only where they repeated exactly, or were very slow to integrate. Any others are marked as still changing if their deposit varied by over 5% plus 0.005 atoms a nm² in the last 30, unless they swing. A swing's mean can depend on the time steps. The metal and each calculated compound of the film's two elements can grow, with no barrier to nucleation or to mixing, though a bare metal atom reaches a compound only through its pure solid, and one atomic layer of the earlier film can react in each cycle, or in the whole of a reactant's run by itself. Many windows rest on that depth. Bare foreign adatoms that are under 1e-20 a site name no solid, unless the face also holds islands of them, or bare carbon chains.", "crowding": "A fragment's binding weakens as in DFT's layers of it, or of one with the same two or more atoms other than H, and steeply beyond the densest, which a small cell can make too sharp for a large ligand. Any other, and NH3, is raised by the layer's spreading pressure times its van der Waals footprint, and if it's volatile by at most its binding. Any attraction in DFT's layers is left out, unless single atoms gather into islands. A gas with a calculated vapour pressure counts as volatile above 1e-4 Pa, a sharp switch that can itself start or stop the growth. Only this cycle's own layers lend their curves, so another cycle on this face may crowd the same fragment differently. A molecule that may lie on top of the layer takes almost no room, so one that evaporates slowly can pile up past a layer. A metal complex's saddle is raised as its reactants are, and any other by the mean of its two sides. There are no hydrogen bonds between unlike species, so NH3 and H2O are hindered too much. In 5678 of our rev-vdW-DF2 calculations of a fragment or a saddle in a layer of another, made after this rule was chosen, the mean rise was 0.52 eV, and 0.80 eV by this rule, whose mean error was 0.50 eV (77% of the rises' mean size). 40% of those layers were of O, CO, Cl or F, and 75% on pure metals. A full layer can jam, since a step's products need their whole size in it, which can give a false lack of growth. Growth can be very sensitive to those sizes: making one residue 7% smaller cut one cycle's a hundredfold, and giving fragments that differ only in H their own sizes, in place of one, moved some onsets by over 200 K, in several functionals alike. The model also assumes that H crowds only H, that bare metal atoms crowd only each other, that a co-reactant's own O, N, halogen, Si, B, Al or Zn species crowd only each other (but for O beside a halide or oxide precursor), and that all the rest crowd each other. In DFT's layers those groups do crowd each other. The assumption stands in for a real layer's defects and for reactions on top of it, so the groups' amounts can add up to more than a real face holds. One further run has a single group. Where a layer was calculated in two cells, and its lone fragment binds more strongly in the wider one than in the narrower, that gain is left out, as is any smaller repulsion."}, "checks_against_measurements": ["This model missed our pass mark against published processes (70% of each outcome right, and temperatures within 50 K, better than guessing their median and 75% in order). So did an earlier version, whose cases guided its changes. It ran at its own doses, on flat faces, and is fitted to no case, but wasn't built blind to any. Growth counted, self-limited or not, at any temperature that the paper tried, unless one foreign solid stayed favoured. The figures are rev-vdW-DF2's. Its new cases are too few for a pass. Of 6 processes that grew the metal, it grew it in 3, but all of those are just old cases with one more dose. In 6 that grew an oxide or a nitride, it grew no metal, but nothing else either. For 7 precursors, its temperatures of decomposition were a mean 219 K from the published ones (42% of the absolute temperature; +162 K with its sign), or 120 K (23%; +40 K) if their carbon can become graphite, against 85 K for guessing their median. Many of the published ones are only upper bounds, and one is disputed. On the old cases, which are no test of the changes, it grew the metal in 19 of the 24 that did (RPBE in 4, and rev-vdW-DF2 in 2 if every adsorbate crowds every other), and wrongly in 3 of the 11 that didn't. It was off by 78 K (16%; +58 K) in 18 lowest reported temperatures of growth, against 47 K for guessing, and by 267 K (50%; +255 K) in 8 of decomposition, or 126 K (24%; +37 K) with graphite, against 86 K. Temperatures outside 50 to 650 °C count as those ends, and without graphite 9 of the 15 precursors didn't decompose below 650 °C. Most of the processes that grew the metal burn the ligands of Ru, Rh or Ir, and none confirms the model's growth from a chloride, or of a silicide or an aluminide.", "The model also missed our pass mark on published processes for Co, Cu, Ni, Pt, W and four nitrides, with no silicide or aluminide among them. They were listed beforehand, but the model was then changed after runs on closely related cycles, and a few weren't calculated. In rev-vdW-DF2 it grew the metal in 13 of 15 that did (7 if every adsorbate crowds every other, and 4 in RPBE), though two of those were only a Cu precursor's own decomposition. The count stayed at 13 until more of nitrogen's steps were added, which made it 14, but that came after these results had been seen, so the gain is no test. It grew the metal in just 2 of 12 more that had been set aside as poorer tests. It grew a conducting nitride in 2 of 10 that did, and only from 450 °C. Of 28 that gave an oxide, another nitride or nothing, it wrongly grew the conductor in 11 (4 with that crowding), and nothing in 14. With O₂ or O₃ as the only co-reactant, all 12 processes of Co, Cu, Ni and W really gave oxides, but it gave the metal in 7. It was off by a mean 122 K (23% of the absolute temperature; +89 K with its sign) in 11 lowest reported temperatures of growth, most of all on the nitrides, against 79 K for guessing their median. In 11 temperatures of decomposition, many only bounds and none on Cu or Ni, it was off by 264 K (51%; +264 K), or 135 K (26%; +84 K) with graphite, against 66 K. Those figures count as 650 °C the 2 that didn't grow below that, and the 7 that didn't decompose (1 with graphite).", "Against the tabulated enthalpies of 26 whole reactions of 12 precursors (halides, carbonyls and RuO₄), for each molecule of precursor, the mean absolute error was 1.57 eV (47% of the mean size) in rev-vdW-DF2, 1.59 (47%) in r²SCAN+rVV10, 1.94 (57%) in optB88-vdW and 1.76 (52%) in RPBE. Every one was too far uphill in every method, so the methods' spread doesn't show this error. VASP repeated three of them in all but RPBE, and was a further 0.05 to 0.36 eV uphill (2% to 13% of the error). In rev-vdW-DF2, 93 differences between them of over 0.3 eV (5.1 on average) were 15% off, and 95% had the right sign. So rev-vdW-DF2 missed our pass mark (0.5 eV and 15%). For 3 that burn two precursors' ligands, the mean absolute error was 5.53 eV (8.9% of the mean size) in rev-vdW-DF2, 4.46 (7.1%) in r²SCAN+rVV10, 5.67 (9.1%) in optB88-vdW and 4.88 (7.8%) in RPBE. So rev-vdW-DF2 missed our pass mark (the same).", "Against 15 barriers of small molecules on Ru, Rh, Ir and NiAl, derived from measurements (three are those of functionals that match molecular beams, one of them RPBE), the mean absolute error was 0.41 eV (46% of the mean size) in rev-vdW-DF2, 0.50 (55%) in r²SCAN+rVV10, 0.35 (39%) in optB88-vdW and 0.16 (18%) in RPBE. On average rev-vdW-DF2 put the 7 from the gas 0.56 eV (77%) too low, the 5 splittings on the surface 0.29 eV (31%) too low and the 3 recombinations 0.28 eV (22%) too high. In rev-vdW-DF2, 29 differences between them of over 0.2 eV (0.87 on average) were 58% off, and 86% had the right sign. So rev-vdW-DF2 missed our pass mark (0.2 eV and 25%, with differences under 50% off and 85% right in sign). RPBE met it. Trends between faces are barely tested. No measured case had a halogen, a precursor or a large ligand, or was on Mo or a silicide.", "Against 9 binding energies of H, O and small molecules on Ru, Rh and Ir, derived from measurements, the mean absolute error was 0.33 eV (29% of the mean size) in rev-vdW-DF2, 0.49 (43%) in r²SCAN+rVV10, 0.33 (29%) in optB88-vdW and 0.29 (25%) in RPBE. In rev-vdW-DF2, all of them were too strong. RPBE's error is mostly that of NH₃ and two alkanes, which it binds too weakly or not at all. In rev-vdW-DF2, 7 differences between them of over 0.2 eV (0.61 on average) were 25% off, and 100% had the right sign. So rev-vdW-DF2 missed our pass mark (0.2 eV and 25%, with differences under 50% off and 85% right in sign). Trends between faces are barely tested. No measured case had a halogen, a precursor or a large ligand, or was on Mo or a compound."], "this_network": {"fragments": 75, "steps": {"with a saddle": 106}, "layers": 15}, "how_steps_are_given": "Each functional's list is the reaction energy and the barrier (electronic, in eV), and log10 of the rate constant per second at 200, 300 and 400 °C. All are for the bare face, and count from reactants that lie apart, so crowding changes them. A rate is the constant times each reactant's coverage, and a landing's is for one site at its dose's pressure. The bonds and the prefactor are rev-vdW-DF2's, and the prefactor goes with the electronic barrier at 300 °C. The lists of fastest steps rank only scissions, chosen transfers and desorption, and not additions or most other reverse steps, which may be faster.", "cycle": {"simulation": "rev-vdW-DF2's at 125 °C", "outcome": "growth, off the film's composition, with solid C favoured; a dose converts or removes nearly all of the main solid within reach, so the amounts may depend on that assumed depth; the co-reactant by itself, from the clean face, goes on depositing its own metal", "its last cycle's balance for each Cu atom, to two figures, without traces but with side reactions, which an endless supply of gas can make huge": "Al(CH3CH(CH2)CH3)3(g) + 0.5 [Cu(Me-amd)]2(g) → 0.091 Cu9Al4(s) + 0.058 Cu3Al(s) + 0.6 Al(CH3CH(CH2)CH3)2(Me-amd)(g) + 0.37 HMe-amd(g) + 1.9 CH3C(CH2)CH3(g) + 0.77 H2(g)", "route": "One closed route along that cycle's net flows, for one unit of Cu9Al4. Others run beside it, so its net reaction needn't be the balance.", "net": {"reaction": "4 Al(CH3CH(CH2)CH3)3(g) + 9/2 [Cu(Me-amd)]2(g) → Cu9Al4(s) + 9 HMe-amd(g) + 12 CH3C(CH2)CH3(g) + 3/2 H2(g)", "electronic energy, and free energy at 200, 300 and 400 °C with each gas at 1 bar, in eV": {"rev-vdW-DF2": [-0.7, -12.86, -15.2, -17.53], "r²SCAN+rVV10": [-1.54, -13.69, -16.04, -18.37], "optB88-vdW": [0.61, -11.55, -13.89, -16.22], "RPBE": [-3.44, -15.6, -17.94, -20.27]}, "agreement": "The functionals agree on the sign at 300 °C, where they differ by up to 4.05 eV, or 26% of its mean size.", "by_other_methods": {"about": "Enthalpy at 298 K, partly from measurement. The gases and the solid's free atoms are in each method, in Gaussians, with rev-vdW-DF2's vibrations. The atoms condense by their elements' measured enthalpies of sublimation (CRC Handbook, 2000), and a compound forms from its elements in rev-vdW-DF2. It has no spin–orbit coupling, whose lowering of a heavy atom would put deposition further downhill. No rate or simulation uses it. Against the tabulated enthalpies of 12 reductions of gaseous halides and oxides by H₂, the mean absolute error was 0.46 eV (20% of the mean size) in ωB97M-V, 0.55 (23%) in ωB97M(2) and 0.35 (15%) in CCSD(T). So ωB97M-V missed our pass mark (0.5 eV and 15%). On the 26 reactions by which the slabs' methods were checked, the mean absolute error was 0.72 eV (21% of the mean size) in ωB97M-V, 0.85 (25%) in ωB97M(2) and 0.32 (9.4%) in CCSD(T). On the 3 that burn ligands, the mean absolute error was 1.68 eV (2.7% of the mean size) in ωB97M-V, 1.68 (2.7%) in ωB97M(2) and 0.32 (2.1%) in CCSD(T) (on the 1 that gave a value). No scored case had Rh or Ir.", "enthalpy_at_25_°C_eV": {"CCSD(T)": 3.18, "ωB97M-V": -0.24, "ωB97M(2)": 2.97}}}, "doses": [{"dose": "[Cu(Me-amd)]2", "sum": "9/2 [Cu(Me-amd)]2(g) + 9 H* → 9 Cu(s) + 9 HMe-amd(g)", "steps": [{"step": "[Cu(Me-amd)]2(g) → 2 Cu(Me-amd)*", "times": "9/2", "rev-vdW-DF2": [-4.99, 0.0, 3.7, 3.6, 3.6], "r²SCAN+rVV10": [-5.95, 0.0, 3.7, 3.6, 3.6], "optB88-vdW": [-4.98, 0.0, 3.7, 3.6, 3.6], "RPBE": [-2.92, 0.0, 3.7, 3.6, 3.6]}, {"step": "Cu(Me-amd)* → Cu* + Me-amd*", "times": "9", "rev-vdW-DF2": [0.11, 0.39, 8.1, 8.8, 9.3], "r²SCAN+rVV10": [0.29, 0.53, 6.6, 7.6, 8.3], "optB88-vdW": [0.07, 0.36, 8.4, 9.1, 9.5], "RPBE": [-0.03, 0.47, 7.3, 8.1, 8.7], "bonds_at_the_saddle": "Cu–N 2.51 Å", "log10_prefactor": 12.2}, {"step": "Me-amd* + H* → HMe-amd*", "times": "9", "rev-vdW-DF2": [0.45, 1.18, 0.9, 3.1, 4.6], "r²SCAN+rVV10": [0.42, 1.29, -0.2, 2.1, 3.8], "optB88-vdW": [0.51, 1.27, 0.0, 2.3, 3.9], "RPBE": [0.33, 1.35, -0.8, 1.6, 3.4], "bonds_at_the_saddle": "N–H 1.41 Å", "log10_prefactor": 13.5}, {"step": "HMe-amd* → HMe-amd(g)", "times": "9", "rev-vdW-DF2": [1.49, 1.49, 2.8, 5.4, 7.1], "r²SCAN+rVV10": [1.78, 1.78, -0.2, 2.9, 5.0], "optB88-vdW": [1.54, 1.54, 2.3, 4.9, 6.8], "RPBE": [0.5, 0.5, 13.0, 13.1, 13.1], "log10_prefactor": 18.5}, {"step": "Cu* → Cu(s)", "times": "9", "reaction_energy_eV": {"rev-vdW-DF2": 0.0, "r²SCAN+rVV10": 0.02, "optB88-vdW": -0.02, "RPBE": 0.13}}]}, {"dose": "Al(CH3CH(CH2)CH3)3", "sum": "9 Cu(s) + 4 Al(CH3CH(CH2)CH3)3(g) → Cu9Al4(s) + 12 CH3C(CH2)CH3(g) + 3/2 H2(g) + 9 H*", "steps": [{"step": "Al(CH3CH(CH2)CH3)3(g) → Al(CH3CH(CH2)CH3)3*", "times": "4", "rev-vdW-DF2": [-1.13, 0.0, 4.8, 4.7, 4.7], "r²SCAN+rVV10": [-1.15, 0.0, 4.8, 4.7, 4.7], "optB88-vdW": [-1.31, 0.0, 4.8, 4.7, 4.7], "RPBE": [0.48, 0.48, -5.6, -4.6, -3.9]}, {"step": "Al(CH3CH(CH2)CH3)3* → Al(CH3CH(CH2)CH3)2* + CH3CH(CH2)CH3*", "times": "4", "rev-vdW-DF2": [-0.6, 0.06, 11.0, 11.2, 11.3], "r²SCAN+rVV10": [-0.83, 0.0, 11.9, 11.9, 11.9], "optB88-vdW": [-0.55, 0.09, 10.8, 10.9, 11.1], "RPBE": [-0.77, 0.21, 9.5, 9.9, 10.2], "bonds_at_the_saddle": "Al–C 2.10 Å", "log10_prefactor": 11.7}, {"step": "Al(CH3CH(CH2)CH3)2* → Al(CH3CH(CH2)CH3)* + CH3CH(CH2)CH3*", "times": "4", "rev-vdW-DF2": [-0.03, 0.51, 7.2, 8.1, 8.8], "r²SCAN+rVV10": [-0.21, 0.35, 8.9, 9.6, 10.0], "optB88-vdW": [0.1, 0.59, 6.4, 7.4, 8.2], "RPBE": [-0.27, 0.58, 6.5, 7.5, 8.3], "bonds_at_the_saddle": "Al–C 2.67 Å", "log10_prefactor": 12.6}, {"step": "Al(CH3CH(CH2)CH3)* → Al* + CH3CH(CH2)CH3*", "times": "4", "rev-vdW-DF2": [0.06, 0.76, 4.5, 5.9, 6.8], "r²SCAN+rVV10": [-0.02, 0.8, 4.1, 5.5, 6.5], "optB88-vdW": [0.06, 0.78, 4.3, 5.7, 6.7], "RPBE": [0.2, 0.97, 2.2, 4.0, 5.2], "bonds_at_the_saddle": "Al–C 2.37 Å", "log10_prefactor": 12.5}, {"step": "CH3CH(CH2)CH3* → CH3C(CH2)CH3* + H*", "times": "12", "rev-vdW-DF2": [0.55, 1.03, 3.1, 4.8, 6.0], "r²SCAN+rVV10": [0.52, 1.12, 2.2, 4.0, 5.3], "optB88-vdW": [0.56, 1.07, 2.7, 4.4, 5.7], "RPBE": [0.58, 1.19, 1.5, 3.4, 4.8], "bonds_at_the_saddle": "C–H 1.70 Å", "log10_prefactor": 13.9}, {"step": "CH3C(CH2)CH3* → CH3C(CH2)CH3(g)", "times": "12", "rev-vdW-DF2": [0.47, 0.47, 11.3, 11.9, 12.4], "r²SCAN+rVV10": [0.57, 0.57, 10.2, 11.0, 11.6], "optB88-vdW": [0.52, 0.52, 10.7, 11.5, 12.0], "RPBE": [-0.16, 0.0, 13.0, 13.1, 13.1], "log10_prefactor": 16.1}, {"step": "3 Cu(s) + Al* → Cu3Al(s)", "times": "3", "reaction_energy_eV": {"rev-vdW-DF2": -0.78, "r²SCAN+rVV10": -0.77, "optB88-vdW": -0.75, "RPBE": -0.78}}, {"step": "3 Cu3Al(s) + Al* → Cu9Al4(s)", "reaction_energy_eV": {"rev-vdW-DF2": -0.5, "r²SCAN+rVV10": -0.5, "optB88-vdW": -0.5, "RPBE": -0.51}}, {"step": "2 H* → H2*", "times": "3/2", "rev-vdW-DF2": [0.45, 1.13, 1.8, 3.9, 5.4], "r²SCAN+rVV10": [0.78, 1.2, 1.1, 3.3, 4.8], "optB88-vdW": [0.41, 1.2, 1.1, 3.3, 4.9], "RPBE": [0.34, 1.17, 1.5, 3.6, 5.1], "bonds_at_the_saddle": "H–H 1.23 Å", "log10_prefactor": 13.9}, {"step": "H2* → H2(g)", "times": "3/2", "rev-vdW-DF2": [0.04, 0.04, 11.5, 11.4, 11.4], "r²SCAN+rVV10": [0.04, 0.04, 11.6, 11.5, 11.4], "optB88-vdW": [0.06, 0.06, 11.4, 11.3, 11.3], "RPBE": [-0.01, 0.0, 12.1, 11.9, 11.7], "log10_prefactor": 11.8}]}]}, "competing_reactions": {"fastest_steps_of_each_reactant_and_ligand": {"Cu(Me-amd)*": [{"step": "Cu(Me-amd)* → Cu* + Me-amd*", "values": "as above"}, {"step": "Cu(Me-amd)* + H* → Cu* + HMe-amd*", "rev-vdW-DF2": [0.56, 1.31, -0.6, 1.8, 3.5], "r²SCAN+rVV10": [0.71, 1.47, -2.3, 0.4, 2.3], "optB88-vdW": [0.58, 1.37, -1.2, 1.3, 3.1], "RPBE": [0.3, 1.28, -0.2, 2.1, 3.8], "bonds_at_the_saddle": "Cu–N 2.12 Å, N–H 1.40 Å", "log10_prefactor": 13.4}, {"step": "Cu(Me-amd)* → Cu(CH3NC(CH2)NCH3)* + H*", "rev-vdW-DF2": [0.66, 1.43, -1.8, 0.5, 2.1], "r²SCAN+rVV10": [0.71, 1.56, -3.3, -0.7, 1.1], "optB88-vdW": [0.63, 1.43, -1.8, 0.5, 2.1], "RPBE": [0.91, 1.77, -5.5, -2.5, -0.4], "bonds_at_the_saddle": "C–H 1.75 Å", "log10_prefactor": 13.0}, {"step": "Cu(Me-amd)* → Cu(Me-amd)(g)", "rev-vdW-DF2": [4.76, 4.76, -30.2, -21.6, -15.6], "r²SCAN+rVV10": [5.46, 5.46, -37.7, -27.8, -20.8], "optB88-vdW": [4.77, 4.77, -30.3, -21.7, -15.6], "RPBE": [3.41, 3.41, -15.8, -9.7, -5.5], "log10_prefactor": 20.3}], "Al(CH3CH(CH2)CH3)3*": [{"step": "Al(CH3CH(CH2)CH3)3* → Al(CH3CH(CH2)CH3)2* + CH3CH(CH2)CH3*", "values": "as above"}, {"step": "Al(CH3CH(CH2)CH3)3* → Al(CH3CH(CH2)CH3)3(g)", "rev-vdW-DF2": [1.13, 1.13, 6.3, 8.3, 9.7], "r²SCAN+rVV10": [1.15, 1.15, 6.1, 8.1, 9.5], "optB88-vdW": [1.31, 1.31, 4.4, 6.7, 8.3], "RPBE": [-0.48, 0.0, 13.0, 13.1, 13.1], "log10_prefactor": 18.2}], "Me-amd*": [{"step": "Me-amd* → CH3CNCH3* + CH3N*", "rev-vdW-DF2": [-0.11, 1.09, 2.1, 4.0, 5.3], "r²SCAN+rVV10": [-0.19, 1.15, 1.5, 3.5, 4.8], "optB88-vdW": [-0.18, 1.05, 2.5, 4.3, 5.6], "RPBE": [-0.02, 1.37, -0.9, 1.5, 3.2], "bonds_at_the_saddle": "C–N 2.16 Å", "log10_prefactor": 13.6}, {"step": "Me-amd* → CH3NC(CH2)NCH3* + H*", "rev-vdW-DF2": [0.53, 1.31, 0.3, 2.4, 3.9], "r²SCAN+rVV10": [0.5, 1.2, 1.5, 3.4, 4.7], "optB88-vdW": [0.52, 1.36, -0.2, 2.0, 3.5], "RPBE": [0.84, 1.7, -3.8, -1.0, 1.0], "bonds_at_the_saddle": "C–H 1.74 Å", "log10_prefactor": 13.9}], "CH3CH(CH2)CH3*": [{"step": "CH3CH(CH2)CH3* → CH3C(CH2)CH3* + H*", "values": "as above"}]}, "the_precursor_alone": {"about": "One dose and purge of the precursor on the clean face at 400 °C, in rev-vdW-DF2's simulation.", "gases_given_off_less_taken_up_per_nm2": {"HCN(g)": 94, "CH3CHNCH3(g)": 94, "[Cu(Me-amd)]2(g)": -64, "H2(g)": 41, "HMe-amd(g)": 29, "C2H2(g)": 2.1, "C2H4(g)": 2.0}, "left_on_each_nm2": {"Cu*": 6.5, "N*": 4.1, "CH3NC(CH)N*": 1.6, "C*": 1.2, "CHCN*": 0.13}, "one_of_its_routes": "[Cu(Me-amd)]2(g) → 2 Cu(s) + HMe-amd(g) + CH3CHNCH3(g) + HCN(g)", "steps": [{"step": "[Cu(Me-amd)]2(g) → 2 Cu(Me-amd)*", "values": "as above"}, {"step": "Cu(Me-amd)* → Cu* + Me-amd*", "times": "2", "values": "as above"}, {"step": "Me-amd* → CH3CNCH3* + CH3N*", "values": "as above"}, {"step": "CH3N* → CH2N* + H*", "rev-vdW-DF2": [0.56, 1.36, 0.0, 2.2, 3.8], "r²SCAN+rVV10": [0.41, 1.42, -0.7, 1.7, 3.3], "optB88-vdW": [0.55, 1.41, -0.6, 1.8, 3.4], "RPBE": [0.98, 1.48, -1.3, 1.2, 2.9], "bonds_at_the_saddle": "C–H 1.67 Å", "log10_prefactor": 14.2}, {"step": "CH2N* → HCN* + H*", "rev-vdW-DF2": [0.42, 1.08, 3.2, 5.0, 6.2], "r²SCAN+rVV10": [0.42, 1.2, 2.0, 4.0, 5.4], "optB88-vdW": [0.47, 1.16, 2.4, 4.3, 5.6], "RPBE": [0.37, 1.04, 3.6, 5.3, 6.5], "bonds_at_the_saddle": "C–H 1.86 Å", "log10_prefactor": 14.5}, {"step": "Me-amd* + H* → HMe-amd*", "values": "as above"}, {"step": "HMe-amd* → HMe-amd(g)", "values": "as above"}, {"step": "CH3CNCH3* + H* → CH3CHNCH3*", "rev-vdW-DF2": [-0.16, 0.73, 5.5, 6.8, 7.8], "r²SCAN+rVV10": [0.03, 0.96, 3.1, 4.8, 6.0], "optB88-vdW": [-0.19, 0.75, 5.3, 6.7, 7.6], "RPBE": [-0.05, 0.73, 5.5, 6.8, 7.7], "bonds_at_the_saddle": "C–H 1.54 Å", "log10_prefactor": 13.2}, {"step": "CH3CHNCH3* → CH3CHNCH3(g)", "rev-vdW-DF2": [1.35, 1.35, 4.7, 7.0, 8.7], "r²SCAN+rVV10": [1.51, 1.51, 3.0, 5.6, 7.5], "optB88-vdW": [1.44, 1.44, 3.7, 6.3, 8.0], "RPBE": [0.28, 0.28, 13.0, 13.1, 13.1], "log10_prefactor": 18.9}, {"step": "HCN* → HCN(g)", "rev-vdW-DF2": [1.49, 1.49, 1.6, 4.3, 6.2], "r²SCAN+rVV10": [1.55, 1.55, 1.0, 3.8, 5.7], "optB88-vdW": [1.51, 1.51, 1.4, 4.1, 6.0], "RPBE": [0.63, 0.63, 10.8, 11.9, 12.7], "log10_prefactor": 17.4}, {"step": "Cu* → Cu(s)", "times": "2", "values": "as above"}]}, "by_thermodynamics": {"about": "Each reactant's most favourable overall reaction by itself or with the film, whatever its rate, among the calculated solids and this network's gases, by rev-vdW-DF2's free energy at 300 °C.", "[Cu(Me-amd)]2": {"reaction": "50/3 CuAl2(s) + [Cu(Me-amd)]2(g) → 8/3 Al4C3(s) + 56/3 CuAl(s) + 4 AlN(s) + 9 H2(g)", "electronic energy, and free energy at 200, 300 and 400 °C with each gas at 1 bar, in eV": {"rev-vdW-DF2": [-14.93, -20.02, -20.63, -21.26], "r²SCAN+rVV10": [-17.41, -22.5, -23.11, -23.74], "optB88-vdW": [-17.39, -22.48, -23.1, -23.72], "RPBE": [-9.84, -14.93, -15.54, -16.17]}, "agreement": "The functionals agree on the sign at 300 °C, where they differ by up to 7.57 eV, or 37% of its mean size."}, "Al(CH3CH(CH2)CH3)3": {"reaction": "15 CuAl2(s) + Al(CH3CH(CH2)CH3)3(g) → 4 Al4C3(s) + 15 CuAl(s) + 27/2 H2(g)", "electronic energy, and free energy at 200, 300 and 400 °C with each gas at 1 bar, in eV": {"rev-vdW-DF2": [-0.11, -8.96, -10.18, -11.41], "r²SCAN+rVV10": [-1.22, -10.07, -11.29, -12.53], "optB88-vdW": [-2.21, -11.07, -12.28, -13.52], "RPBE": [4.14, -4.71, -5.93, -7.16]}, "agreement": "The functionals agree on the sign at 300 °C, where they differ by up to 6.35 eV, or 64% of its mean size."}}, "decomposition_in_the_gas": {"method": "Single points in Gaussian bases in our DFT code, on PBE0-D3(BJ) structures, for the single steps that a search with the learned potential OrbMol-v2 found likeliest. Saddles have transition-state theory's rates, and bonds that break without one a ceiling, from rejoining at every collision. The rates are for 10 Pa of the vapour in 100 Pa of N2, and are forward ones alone, so less is lost where the products rejoin. Surfaces, chains and routes of several steps aren't counted, and can be far faster. Against 5 measured rates of silanes' and aluminium alkyls' eliminations at high pressure, the rates were off by a mean factor of 18.1 in ωB97M-V, 19.8 in PBE0-D3(BJ) and 86.0 in r²SCAN-D4. As free-energy barriers, in ωB97M-V, 8 differences between them of over 0.2 eV (0.68 on average) were 29% off, and 100% had the right sign. So ωB97M-V missed our pass mark (tenfold, with differences under 50% off and 85% right in sign). No transition metal's rate was checked, nor the slowing at low pressure. These rates aren't in the simulation.", "[Cu(Me-amd)]2": {"fastest_at_400_°C": "Cu(Me-amd) → CuH + CH3NC(CH3)NCH2", "doubts": ["These are the rates of the route through single Cu(Me-amd) alone, and neither the vapour's rate nor a ceiling on it: at 300 °C it's mostly oligomers, which may decompose far faster by themselves."], "log10 of the calculated channels' forward rate per second at 200, 300 and 400 °C": {"ωB97M-V": [-14.0, -7.5, -3.3], "PBE0-D3(BJ)": [-16.1, -9.0, -4.3], "r²SCAN-D4": [-18.1, -10.8, -6.0], "ωB97M(2)": [-18.1, -10.6, -5.7], "CCSD(T)": [-17.8, -10.3, -5.5]}, "notes_on_the_results": {"doubts": ["The splitting of Cu2(Me-amd)2 isn't counted as decomposition. In ωB97M-V, under 0.1% of the formula units in 10 Pa are single Cu(Me-amd) at 100 °C, and under 0.1% at 400 °C. The total lacks their reactions with each other, and the oligomers' own channels."]}}, "Al(CH3CH(CH2)CH3)3": {"fastest_at_400_°C": "Al(CH3CH(CH2)CH3)3 → AlH(CH3CH(CH2)CH3)2 + CH3C(CH2)CH3", "doubts": ["Some of these results are doubtful; see the notes after them."], "log10 of the calculated channels' forward rate per second at 200, 300 and 400 °C": {"ωB97M-V": [1.4, 3.6, 5.1], "PBE0-D3(BJ)": [2.2, 4.3, 5.7], "r²SCAN-D4": [3.6, 5.4, 6.4], "ωB97M(2)": [1.1, 3.3, 4.9], "CCSD(T)": [1.1, 3.3, 4.9]}, "notes_on_the_results": {"doubts": ["This molecule is one of the check's. At 140 °C and high pressure, ωB97M-V's rate for single molecules is 280 times too fast."]}}}}, "simulated_growth": {"about": "Simulated every 25 °C. Growth is the metal's atoms a nm² in the last cycle, and counts from 0.15. It's unlimited, as in chemical vapour deposition, if it's over 30 or if a dose of the precursor by itself still deposits over a quarter as much after 200 to 1,900 s of it, on the shared steps, which lack any traps or routes that this cycle's add. That deposit may then still be changing, by tenfold or more. What one reactant deposits otherwise is named at about that share, and etching is a net loss of the metal. Such rates assume an endless supply of gas. Self-limited growth needn't be saturated, since the cycle may clear the residues that stop a reactant by itself. A window is where growth is self-limited, the metal's share of the deposit is within 9 at.% of the film's, the precursor doesn't go on depositing with its residues, and no foreign solid is named. One is named only if it's favoured at the end of every dose (in unlimited growth, of the precursor's), among the elements and the incomplete set of compounds, nearly all binary, that were calculated. The face also has to hold over one atom a nm² of each of its foreign elements, even if only in whole ligands, so a solid may be favoured within a window too. Of several, the one that gains most for each of its atoms is named, though another may be more stable. All four functionals put every checked deposition from a halide, a carbonyl or RuO4 too far uphill, by about half of its enthalpy's mean size, so a lack of growth, or etching, may be false even where they agree.", "doubt": "Any metal from the precursor by itself grows at this compound face's rates, though it would soon cover the face, so such growth may be false. As the precursor lands, a ligand already lets go of much of its hold on the metal, so its binding includes that, and its first barriers aren't those of the whole molecule. Whether a search finds such a form is partly chance, and can make similar precursors' binding differ by over 2 eV. The precursor's carbon has no sink in the model's main runs, so any that stays shuts the face, and limits the growth by assumption. A lack of deposition by the precursor alone, or a window's upper end, is therefore no sign that it's stable. In the other limit, if its carbon can also become graphite with no barrier, which may be too easy, the precursor alone first goes on depositing at 400 °C in rev-vdW-DF2. Only bare C atoms and chains become graphite, so any other fragments can jam the face, and delay that by over 100 K. Growth counts as self-limited at 325 to 350 °C in RPBE, though it's unlimited at a lower temperature. Only thresholds tell the two apart, so it may still rise in step with the dose. In rev-vdW-DF2 at 125 and 375 to 400 °C a dose converts or removes nearly all of the main solid in the one layer within reach, so with a deeper reach it might go on. Near or below the simulated amounts of Cu*, Me-amd*, C* and N*, DFT's layers rebuild the face or react, so their saturation is unsure, and a real face may go on reacting.", "rev-vdW-DF2": {"outcomes": {"50 °C": "no growth of CuAl2, with solid C favoured", "75 to 100 °C": "no growth of CuAl2, with solid C favoured; the co-reactant by itself, from the clean face, goes on depositing its own metal", "125 °C": "growth, off the film's composition, with solid C favoured; a dose converts or removes nearly all of the main solid within reach, so the amounts may depend on that assumed depth; the co-reactant by itself, from the clean face, goes on depositing its own metal", "150 °C": "growth, off the film's composition, with solid AlN favoured; the co-reactant by itself, from the clean face, goes on depositing its own metal", "175 to 300 °C": "no growth of CuAl2, with solid C favoured; the co-reactant by itself, from the clean face, goes on depositing its own metal", "325 °C": "no growth of CuAl2, with solid AlN favoured; the co-reactant by itself, from the clean face, goes on depositing its own metal", "350 °C": "no growth of CuAl2, with solid C favoured; the co-reactant by itself, from the clean face, goes on depositing its own metal", "375 to 550 °C": "unlimited growth, off the film's composition, with solid C favoured; a dose converts or removes nearly all of the main solid within reach, so the amounts may depend on that assumed depth; the co-reactant by itself, from the clean face, goes on depositing its own metal", "575 to 650 °C": "unlimited growth, off the film's composition, with solid C favoured; the co-reactant by itself, from the clean face, goes on depositing its own metal"}, "°C": [100, 150, 200, 250, 300, 350, 400], "Cu in a cycle": [0.0052, 3.4, 0, 0, 0, 0.027, 90], "Al in a cycle": [0, 2.7, 0, 0, 0, 0.012, 2800000], "Cu from the precursor alone, with no sink for its carbon": [0.026, 0, 0, 0, 0, 0.02, 0.31], "Cu from the precursor alone, if its residues can form solids, and its carbon graphite, with no barrier": [0.026, 0, 0, 0, 0, 0.017, 0.19], "atoms from Al(CH3CH(CH2)CH3)3 alone, in one dose after a long exposure of the clean face": [11, 320, 5100, 50000, 330000, 1400000, 2900000], "still_changing_in_the_last_cycle": "100 and 150 °C", "earlier_cycles_that_did_grow_where_the_last_doesn't,_if_ten_or_more": {"175 °C": 16}, "C left in broken ligands by its first dose": [0.63, 7.9, 9.2, 9.8, 12, 12, 6.2], "at_100_°C_where_the_cycles_give_no_growth": {"left_on_each_nm2": {"CH3N*": 4.8, "Cu*": 4.4, "Al(Me-amd)*": 2.7, "CH3NC(CH)N*": 1.1}}}, "r²SCAN+rVV10": {"outcomes": {"50 to 75 °C": "no growth of CuAl2, with solid AlN favoured", "100 to 300 °C": "no growth of CuAl2, with solid C favoured; the co-reactant by itself, from the clean face, goes on depositing its own metal", "325 to 400 °C": "no growth of CuAl2, with solid AlN favoured; the co-reactant by itself, from the clean face, goes on depositing its own metal", "425 °C": "the cycles deposit an excess of the co-reactant's metal, off the film's composition; a dose converts or removes nearly all of the main solid within reach, so the amounts may depend on that assumed depth; the co-reactant by itself, from the clean face, goes on depositing its own metal", "450 to 500 °C": "the cycles deposit an excess of the co-reactant's metal, off the film's composition, with solid Al4C3 favoured; a dose converts or removes nearly all of the main solid within reach, so the amounts may depend on that assumed depth; the co-reactant by itself, from the clean face, goes on depositing its own metal", "525 to 550 °C": "unlimited growth, off the film's composition, with solid AlN favoured; a dose converts or removes nearly all of the main solid within reach, so the amounts may depend on that assumed depth; the co-reactant by itself, from the clean face, goes on depositing its own metal", "575 °C": "unlimited growth, off the film's composition, with solid C favoured; a dose converts or removes nearly all of the main solid within reach, so the amounts may depend on that assumed depth; the co-reactant by itself, from the clean face, goes on depositing its own metal", "600 to 650 °C": "unlimited growth, off the film's composition, with solid C favoured; the co-reactant by itself, from the clean face, goes on depositing its own metal"}, "°C": [100, 150, 200, 250, 300, 350, 400], "Cu in a cycle": [0, 0, 0, 0, 0, 0, 0.052], "Al in a cycle": [0, 0, 0, 0, 0, 0, 0.046], "Cu from the precursor alone, with no sink for its carbon": [0, 0.015, 0, 0, 0, 0, 0.019], "Cu from the precursor alone, if its residues can form solids, and its carbon graphite, with no barrier": [0, 0.015, 0, 0, 0, 0, 0.0078], "atoms from Al(CH3CH(CH2)CH3)3 alone, in one dose after a long exposure of the clean face": [1.2, 42, 750, 8400, 65000, 360000, 1400000], "still_changing_in_the_last_cycle": "75, 125 and 400 °C", "earlier_cycles_that_did_grow_where_the_last_doesn't,_if_ten_or_more": {"100 °C": 12}, "C left in broken ligands by its first dose": [1.1, 10, 12, 12, 12, 12, 11], "at_400_°C_where_the_cycles_give_no_growth": {"left_on_each_nm2": {"Al*": 9.3, "N*": 5.8, "Al(Me-amd)*": 2.7, "CH3NC(CH)N*": 2.1}, "most_limiting_step": "2 N* → N2*, in the dose and purge of [Cu(Me-amd)]2. Its barrier on the bare face is 3.05 eV. Made ten times faster both ways, it raises the growth a few cycles later from 0.049 to 0.099, the most of 17 tried that pile up no residue. Over the last 20 of 200 more cycles the mean growth is 0.1 with that haste, and 0.022 without."}}, "optB88-vdW": {"outcomes": {"50 °C": "no growth of CuAl2, with solid AlN favoured", "75 to 125 °C": "no growth of CuAl2, with solid C favoured; the co-reactant by itself, from the clean face, goes on depositing its own metal", "150 °C": "growth, off the film's composition, with solid C favoured; the co-reactant by itself, from the clean face, goes on depositing its own metal", "175 °C": "growth, off the film's composition, with solid AlN favoured; the co-reactant by itself, from the clean face, goes on depositing its own metal", "200 °C": "no growth of CuAl2, with solid C favoured; the co-reactant by itself, from the clean face, goes on depositing its own metal", "225 to 325 °C": "no growth of CuAl2, with solid AlN favoured; the co-reactant by itself, from the clean face, goes on depositing its own metal", "350 °C": "the cycles deposit an excess of the co-reactant's metal, off the film's composition, with solid AlN favoured; a dose converts or removes nearly all of the main solid within reach, so the amounts may depend on that assumed depth; the co-reactant by itself, from the clean face, goes on depositing its own metal", "375 to 575 °C": "unlimited growth, off the film's composition, with solid C favoured; a dose converts or removes nearly all of the main solid within reach, so the amounts may depend on that assumed depth; the co-reactant by itself, from the clean face, goes on depositing its own metal", "600 to 650 °C": "unlimited growth, off the film's composition, with solid C favoured; the co-reactant by itself, from the clean face, goes on depositing its own metal"}, "°C": [100, 150, 200, 250, 300, 350, 400], "Cu in a cycle": [0.012, 1.5, 0, 0, 0, 12, 210], "Al in a cycle": [0, 0.03, 0, 0, 0, 21000, 2000000], "Cu from the precursor alone, with no sink for its carbon": [0.0052, 0.16, 0, 0, 0.01, 0.029, 0.4], "Cu from the precursor alone, if its residues can form solids, and its carbon graphite, with no barrier": [0.0052, 0.16, 0, 0, 0.0099, 0.03, 0.31], "atoms from Al(CH3CH(CH2)CH3)3 alone, in one dose after a long exposure of the clean face": [2.5, 76, 1400, 15000, 120000, 620000, 2400000], "still_changing_in_the_last_cycle": "125 and 175 °C", "earlier_cycles_that_did_grow_where_the_last_doesn't,_if_ten_or_more": {"200 °C": 27, "225 °C": 10, "325 °C": 11}, "C left in broken ligands by its first dose": [0.48, 9.4, 7.6, 4.3, 7.1, 12, 4.3], "at_125_°C_where_the_cycles_give_no_growth": {"left_on_each_nm2": {"Cu*": 6.4, "CH3N*": 6.3, "Al(Me-amd)*": 2.7, "CH3NC(CH)N*": 0.7}, "most_limiting_step": "Me-amd* + H* → HMe-amd*, in the dose and purge of [Cu(Me-amd)]2. Its barrier on the bare face is 1.27 eV. Made ten times faster both ways, it raises the growth a few cycles later from 0.06 to 0.14, the most of 8 tried that pile up no residue. Over the last 20 of 200 more cycles the mean growth is 0.14 with that haste, and 0.059 without."}}, "RPBE": {"outcomes": {"50 to 75 °C": "no growth of CuAl2, with solid AlN favoured", "100 to 175 °C": "no growth of CuAl2, with solid C favoured", "200 °C": "no growth of CuAl2, with solid AlN favoured; a dose converts or removes nearly all of the main solid within reach, so the amounts may depend on that assumed depth", "225 to 300 °C": "unlimited growth, off the film's composition, with solid C favoured", "325 to 350 °C": "self-limited growth, off the film's composition, with solid AlN favoured", "375 to 650 °C": "unlimited growth, off the film's composition, with solid AlN favoured"}, "°C": [100, 150, 200, 250, 300, 350, 400], "Cu in a cycle": [0, 0.029, 0.048, 1.7, 2.8, 2.9, 2.0], "Al in a cycle": [0, 0, 0.014, 0, 0, 0, 0], "Cu from the precursor alone, with no sink for its carbon": [0, 0.018, 0.023, 0.66, 0.82, 0.59, 1.1], "Cu from the precursor alone, if its residues can form solids, and its carbon graphite, with no barrier": [0, 0.018, 0.023, 0.66, 0.82, 0.34, 0.23], "still_changing_in_the_last_cycle": "150 and 275 to 400 °C", "earlier_cycles_that_did_grow_where_the_last_doesn't,_if_ten_or_more": {"175 °C": 17}, "C left in broken ligands by its first dose": [0, 0.29, 4.4, 4.6, 0.53, 0.042, 0.09], "at_200_°C_where_the_cycles_give_no_growth": {"left_on_each_nm2": {"Cu*": 6.5, "CH3N*": 4.4, "Al(Me-amd)*": 1.2, "Cu(Me-amd)*": 0.59}, "most_limiting_step": "Cu(Me-amd)* + H* → Cu* + HMe-amd*, in the dose and purge of Al(CH3CH(CH2)CH3)3. Its barrier on the bare face is 1.28 eV. Made ten times faster both ways, it raises the growth a few cycles later from 0.052 to 0.14, the most of 13 tried that pile up no residue. Over the last 20 of 200 more cycles the mean growth is 0.15 with that haste, and 0.072 without. It makes a bare adatom, which real growth may not need."}}, "rev-vdW-DF2, if every adsorbate crowds every other": {"50 to 75 °C": "no growth of CuAl2, with solid AlN favoured", "100 to 175 °C": "no growth of CuAl2, with solid C favoured; the co-reactant by itself, from the clean face, goes on depositing its own metal", "200 °C": "no growth of CuAl2, with solid AlN favoured; the co-reactant by itself, from the clean face, goes on depositing its own metal", "225 °C": "growth, with solid AlN favoured; the co-reactant by itself, from the clean face, goes on depositing its own metal", "250 °C": "unlimited growth, with solid AlN favoured; the co-reactant by itself, from the clean face, goes on depositing its own metal", "275 to 300 °C": "unlimited growth, off the film's composition, with solid AlN favoured; the co-reactant by itself, from the clean face, goes on depositing its own metal", "325 °C": "growth, off the film's composition, with solid AlN favoured; the co-reactant by itself, from the clean face, goes on depositing its own metal", "350 to 375 °C": "unlimited growth, off the film's composition, with solid C favoured; the co-reactant by itself, from the clean face, goes on depositing its own metal", "400 to 425 °C": "growth, off the film's composition, with solid C favoured; the co-reactant by itself, from the clean face, goes on depositing its own metal", "450 °C": "unlimited growth, off the film's composition, with solid C favoured; the co-reactant by itself, from the clean face, goes on depositing its own metal", "475 to 550 °C": "unlimited growth, off the film's composition, with solid AlN favoured", "575 to 650 °C": "unlimited growth, off the film's composition, with solid C favoured"}}, "one_simulated_cycle": {"about": "Cycle 100 of rev-vdW-DF2's simulation at 125 °C, on each nm². Only the largest amounts are given.", "doses": [{"dose": "[Cu(Me-amd)]2", "gases_given_off_less_taken_up": {"[Cu(Me-amd)]2(g)": -2.5, "HMe-amd(g)": 1.9, "Al(CH3CH(CH2)CH3)2(Me-amd)(g)": 0.099, "CH3CHNCH3(g)": 0.091, "HCN(g)": 0.069, "H2(g)": 0.036}, "left_after_its_purge": {"Cu*": 6.5, "CH3N*": 6.0, "Al(Me-amd)*": 2.7, "CH3NC(CH)N*": 0.27, "Cu(Me-amd)*": 0.19, "H*": 0.17}, "change_in_solids": {"Cu(s)": 10, "Cu3Al(s)": 1.3, "Cu9Al4(s)": -1.0}}, {"dose": "Al(CH3CH(CH2)CH3)3", "gases_given_off_less_taken_up": {"CH3C(CH2)CH3(g)": 9.4, "Al(CH3CH(CH2)CH3)3(g)": -5.1, "H2(g)": 3.8, "Al(CH3CH(CH2)CH3)2(Me-amd)(g)": 2.9, "HCN(g)": 0.074, "CH3CHNCH3(g)": 0.055}, "left_after_its_purge": {"Cu*": 6.4, "CH3N*": 6.0, "H*": 2.0, "CH3NC(CH)N*": 0.27, "Al(CH3CH(CH2)CH3)2*": 0.095, "CH3NH*": 0.053}, "change_in_solids": {"Cu(s)": -10, "Cu9Al4(s)": 1.5, "Cu3Al(s)": -0.98}}]}, "simulated_window_up_to_400_°C": {"rev-vdW-DF2": "none", "r²SCAN+rVV10": "none", "optB88-vdW": "none", "RPBE": "none", "agreement": "No functional has one.", "rev-vdW-DF2, if every adsorbate crowds every other": "none", "self-limited growth, without the window's other conditions": {"rev-vdW-DF2": "none", "r²SCAN+rVV10": "none", "optB88-vdW": "none", "RPBE": "325 to 350 °C"}}}